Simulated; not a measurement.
{"formula": "SrCa2Ga6", "space_group": "P6/mmm", "property": "relaxed structure and formation energy", "method": {"name": "r²SCAN", "program": "dft", "known_error": "On alloys and other crystals with few anions or none in our tests, it missed measured formation enthalpies by 0.05 eV per atom and volumes by 1.5% on average. Its competing phases and elements may have used any of our builds. Put on one zero, their energies agreed within 0.13 meV per atom in nine of ten, but about one magnetic run in fifty ended in another state."}, "notes": ["A learned potential took the relaxation's first steps, and DFT finished it. No distortion of lower symmetry was looked for, except any that an order of spins or orbitals brings, so the crystal may be unstable against one.", "The hull is built from a list of measured and predicted phases of these elements, in the same method. Most of those were relaxed by a learned potential and then loosely by DFT, which in a few left the potential's cell as it was.", "The states at the Fermi level are averaged over about 0.1 eV.", "The formation energy is relative to fcc Sr (ferromagnetic in r²SCAN, unlike the real metal; the moments lower that metal by about 8 meV per Sr atom), fcc Ca and α-Ga.", "Our list of phases has no other structure of this formula, so none was compared."], "structure": {"cell": {"a": 7.382, "c": 4.554}, "sites": [["Sr", "1a", 0, 0, 0], ["Ca", "2c", "1/3", "2/3", 0], ["Ga", "6k", 0.3355, 0, 0.5]], "relaxed_in": "r²SCAN", "before_relaxation": {"source": "a calculated one from the Alexandria database", "space_group": "P6/mmm", "cell": {"a": 7.49, "c": 4.503}, "sites": [["Sr", "1a", 0, 0, 0], ["Ca", "2c", "1/3", "2/3", 0], ["Ga", "6k", 0.3355, 0, 0.5]]}}, "values": {"formation_energy_eV_per_atom": -0.581, "energy_above_hull_meV_per_atom": 20, "cohesive_energy_eV_per_atom": 3.14, "band_gap_eV": 0.0, "states_at_fermi_level_per_eV_per_atom": 0.41, "unenhanced_sommerfeld_coefficient_mJ_per_K2_per_mol_of_atoms": 0.95, "density_g_per_cm3": 4.53, "volume_Å3_per_atom": 23.88, "magnetic_order": "none", "dimensions_of_bonding": 3, "is_polar": false, "nearest_neighbours_Å": {"Ga–Ga": 2.43, "Ca–Ga": 3.35, "Sr–Ga": 3.36}, "neighbours": {"Sr": "12 Ga at 3.36 Å", "Ca": "12 Ga at 3.35 Å", "Ga": "3 Ga (1 at 2.43 and 2 at 2.48 Å), 4 Ca at 3.35 Å and 2 Sr at 3.36 Å"}, "lowest_mixture_of_other_formulas": [{"formula": "CaGa2", "space_group": "P6_3/mmc", "share_of_atoms": 0.667, "formation_energy_eV_per_atom": -0.601, "structure_is_from": "the Materials Project"}, {"formula": "SrGa2", "space_group": "P6/mmm", "share_of_atoms": 0.333, "formation_energy_eV_per_atom": -0.602, "structure_is_from": "the Materials Project"}], "energy_above_that_mixture_meV_per_atom": 20}, "notes_on_the_results": {"notes": ["No moments survive from a start with parallel spins."]}, "run_times": {"relaxation_and_ground_state": ["The learned potential PET-MAD, first guess at the structure, which DFT may not use (9 atoms): 11 s on 4 vCPUs (AMD EPYC).", "r²SCAN single point, 4 runs (9 atoms): from 7 s (45 k-points, spin-polarised) to 14 s (200 k-points, spin-polarised, light settings) on 4 vCPUs (AMD EPYC), summing to 43 s.", "r²SCAN relaxation (9 atoms, 200 k-points, 5 steps): 17 s on 4 vCPUs (AMD EPYC).", "r²SCAN relaxation (9 atoms, 539 k-points, 4 steps): 11 s on 16 vCPUs (AMD EPYC).", "r²SCAN single point with band energies (9 atoms, 243 k-points, bands at 116 k-points): 11 s on 16 vCPUs (AMD EPYC).", "Together these used 11 vCPU-minutes."]}}